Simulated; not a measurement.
{"formula": "Ca2CuRuO6", "space_group": "C2", "property": "magnetic ordering temperature, exchange couplings and magnons", "method": {"name": "r²SCAN linear response, with a classical Monte Carlo", "program": "The DFT code and UppASD 6.0.2"}, "notes": ["These values belong to the calculated collinear order, which may well not be the real one, and another order would have others.", "The spins are turned slightly, with all the electrons free to relax, and the energy is mapped on E = −Σ J e·e over pairs of unit vectors, so a positive J favours parallel spins.", "In a ferrimagnet the Curie–Weiss temperature describes only the susceptibility far above the transition, and says little about the transition itself.", "The response leaves out the U with which the crystal was relaxed.", "The Curie–Weiss temperature is much rougher than an ordering temperature, and can have the wrong sign where couplings compete.", "A coupling's neighbours are the number of such pairs that an atom of its first site has, on average.", "The remaining notes are on the crystal's structure and ground state.", "The crystal's structure is within 0.1 Å of space group C2/m.", "r²SCAN+U can choose the wrong magnetic order, or give one to a crystal that really has none."], "caution": "Some of these results are doubtful; see the notes after them.", "values": {"curie_temperature_K": 183, "mean_field_temperature_K": 237, "curie_weiss_temperature_K": -187, "model_keeps_the_order": true, "magnon_bandwidth_meV": 117, "spin_wave_stiffness_meV_Å2": 814, "exchange_stiffness_pJ_per_m": 2.9, "mean_spins_with_what_they_induce_μB": {"Cu": 1.53, "Ru": 2.53}, "chief_couplings": [{"pair": "Cu–Ru", "distance_Å": 3.78, "neighbours": 2, "spins": "opposed", "J_meV": -11.2}, {"pair": "Cu–Ru", "distance_Å": 3.85, "neighbours": 4, "spins": "opposed", "J_meV": -7.1}, {"pair": "Cu–Cu", "distance_Å": 5.37, "neighbours": 4, "spins": "parallel", "J_meV": 1.0}, {"pair": "Cu–Cu", "distance_Å": 5.41, "neighbours": 4, "spins": "parallel", "J_meV": 1.8}, {"pair": "Cu–Cu", "distance_Å": 5.41, "neighbours": 2, "spins": "parallel", "J_meV": 0.3}, {"pair": "Cu–Cu", "distance_Å": 7.55, "neighbours": 2, "spins": "parallel", "J_meV": 1.6}, {"pair": "Cu–Cu", "distance_Å": 7.69, "neighbours": 4, "spins": "parallel", "J_meV": 2.0}, {"pair": "Ru–Ru", "distance_Å": 5.41, "neighbours": 2, "spins": "parallel", "J_meV": -5.2}, {"pair": "Ru–Ru", "distance_Å": 5.41, "neighbours": 4, "spins": "parallel", "J_meV": -0.4}]}, "structure": {"cell": {"a": 9.292, "b": 5.403, "c": 5.479, "beta": 125.62}, "sites": [["Ca", "4c", 0.2502, 0, 0.2639], ["Cu", "2a", 0, 0.4973, 0], ["Ru", "2b", 0, 0.9966, 0.5], ["O", "4c", 0.0549, 0.2445, 0.3131], ["O", "4c", 0.0558, 0.7503, 0.3104], ["O", "4c", 0.2453, 0.9896, 0.8424]], "relaxed_in": "r²SCAN+U (U = 3 eV on Cu)", "starting_structure": "a calculated one from the Alexandria database"}, "ground_state": {"method": "r²SCAN+U", "program": "dft", "energy_above_hull_meV_per_atom": 56, "magnetic_order": "ferrimagnetic"}, "notes_on_the_results": {"notes": ["An oxide or a halide without a gap is often a false metal, whose couplings can be far from the real crystal's.", "In this calculation it is a metal.", "All of one atom's couplings add up to: Cu +74.8, Ru +42.8 meV. In such a sum each counts as positive where it favours this order. The model fades them out between 12 and 24 Å, and each sum is of the faded ones, though the chief couplings are given whole. In the model, parallel spins lie 53 meV per spin above this order, with the structure held.", "In the model this order is stable against every small turn, so no spiral, canting or other order lies lower.", "The magnons are from linear spin-wave theory without anisotropy. Their stiffness is the geometric mean of three principal values that run from 650 to 1100 meV Å². The higher magnons would be broadened by the electrons' spin flips.", "The response is on a k-mesh of 729 points, with a smearing of 0.1 eV. The DFT code warned that this smearing is too wide for a gap on that mesh, so the couplings may be far from those at 0 K.", "A metal's distant couplings converge slowly. In our test on 142 metals of up to 16 atoms, by the force theorem, a k-mesh 1.5 times as fine, with the couplings faded out by 36 Å, changed the mean-field temperature by a median 1%. It changed those stiffnesses and magnon speeds that we would give as values by a median 3%, and one in ten by over 14%, and it reversed the order's stability against small turns in 9 of the metals.", "The remaining notes are on the crystal's structure and ground state.", "The crystal comes out as a metal with its U, which suits insulators: a U favours moments, and an order of charges or orbitals that would open a gap can be missed.", "The ground state leaves out spin–orbit coupling, which is strong on Ru, and can change or remove the moments, and with them the order and any gap."]}, "run_times": {"this_property": ["r²SCAN single point (10 atoms, 5×5×5 k-mesh, spin-polarised, light settings): 30 s on 4 vCPUs (AMD EPYC).", "r²SCAN single point with exchange couplings (10 atoms, 9×9×9 k-mesh, spin-polarised): 13 min on 8 vCPUs (Intel Xeon).", "UppASD, classical Heisenberg Monte Carlo temperature scan with the model's ground state and spin waves (2 spins and 1,028 couplings per cell, supercells of some thousands of spins): 5.6 min on 2 vCPUs (AMD EPYC).", "Together these used 1.9 vCPU-hours."]}}